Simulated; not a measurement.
{"formula": "Cs2RbSb2Cl9", "space_group": "P-3m1", "property": "relaxed structure and formation energy", "method": {"name": "r²SCAN+rVV10", "program": "dft"}, "notes": ["A learned potential took the relaxation's first steps, and DFT finished it. No distortion of lower symmetry was looked for, except any that an order of spins or orbitals brings, so the crystal may be unstable against one.", "The values with spin–orbit coupling rest on a further run, with no atom moved. All the others leave it out.", "The hull is built from a list of measured and predicted phases of these elements, in the same method. Most of those were relaxed by a learned potential and then loosely by DFT, which in a few left the potential's cell as it was.", "A label such as Cl1 counts that element's sites, in the structure's order.", "The formation energy is relative to bcc Cs, bcc Rb, rhombohedral Sb and Cl₂ molecules.", "Our list of phases has no other structure of this formula, so none was compared.", "The gap of a halide in r²SCAN+rVV10 is typically 25 to 35% too narrow, by our tests.", "With spin–orbit coupling a gap in r²SCAN+rVV10 is usually too narrow, so it needn't be nearer the real one than the gap without."], "values": {"formation_energy_eV_per_atom": -1.691, "energy_above_hull_meV_per_atom": 6, "cohesive_energy_eV_per_atom": 3.1, "band_gap_eV": 2.45, "gap_is_direct": false, "least_direct_gap_eV": 2.51, "density_g_per_cm3": 3.42, "volume_Å3_per_atom": 31.66, "magnetic_order": "none", "formation_energy_with_spin_orbit_eV_per_atom": -1.686, "band_gap_with_spin_orbit_eV": 2.19, "least_direct_gap_with_spin_orbit_eV": 2.33, "dimensions_of_bonding": 3, "is_polar": false, "nearest_neighbours_Å": {"Sb–Cl": 2.51, "Cs–Cl": 3.71, "Rb–Cl": 3.72}, "neighbours": {"Cs": "12 Cl (3 at 3.71, 6 at 3.72 and 3 at 3.75 Å) [CsCl₁₂ cuboctahedron]", "Rb": "12 Cl (6 at 3.72 and 6 at 3.81 Å) [RbCl₁₂ cuboctahedron]", "Sb": "6 Cl (3 at 2.51 and 3 at 2.78 Å)", "Cl1": "2 Sb at 2.78 Å (180° apart), 2 Rb at 3.72 Å and 2 Cs at 3.75 Å", "Cl2": "1 Sb at 2.51 Å, 3 Cs (1 at 3.71 and 2 at 3.72 Å) and 1 Rb at 3.81 Å"}, "lowest_mixture_of_other_formulas": [{"formula": "Cs3Sb2Cl9", "space_group": "P-3m1", "share_of_atoms": 0.667, "formation_energy_eV_per_atom": -1.716, "structure_is_from": "the Materials Project"}, {"formula": "Rb2SbCl5", "space_group": "P2_1/c", "share_of_atoms": 0.254, "formation_energy_eV_per_atom": -1.751, "structure_is_by_analogy": true}, {"formula": "RbSb2Cl7", "space_group": "P-1", "share_of_atoms": 0.079, "formation_energy_eV_per_atom": -1.367, "structure_is_by_analogy": true}], "energy_above_that_mixture_meV_per_atom": 6}, "structure": {"cell": {"a": 7.441, "c": 9.245}, "sites": [["Cs", "2d", "1/3", "2/3", 0.3326], ["Rb", "1a", 0, 0, 0], ["Sb", "2d", "1/3", "2/3", 0.8096], ["Cl", "3e", 0.5, 0, 0], ["Cl", "6i", 0.1694, 0.8306, 0.6629]], "relaxed_in": "r²SCAN+rVV10", "before_relaxation": {"source": "a calculated one, made by putting other elements into a structure from the Materials Project or the Crystallography Open Database and relaxing it with the learned potential PET-OMat", "space_group": "P-3m1", "cell": {"a": 7.757, "c": 9.468}, "sites": [["Cs", "2d", "1/3", "2/3", 0.3343], ["Rb", "1a", 0, 0, 0], ["Sb", "2d", "1/3", "2/3", 0.8188], ["Cl", "3e", 0.5, 0, 0], ["Cl", "6i", 0.1763, 0.8237, 0.6711]]}}, "notes_on_the_results": {"notes": ["Through its 6 Cl, Sb shares corners with 3 Sb (Sb–Cl–Sb 180°). That count leaves out Cs and Rb.", "No moments survive from a start with parallel spins.", "The band gap is indirect, from Γ to a point near k = (0, 0.17, 0.42). The least direct gap lies at Γ. Here k is in the reciprocal axes of the conventional cell."], "on_the_method": {"known_error": "On compounds with a large volume per atom in our tests, it missed measured formation enthalpies by 0.06 eV per atom and volumes by 1.7% on average. Its competing phases and elements may have used any of our builds. Put on one zero, their energies agreed within 0.13 meV per atom in nine of ten, but about one magnetic run in fifty ended in another state."}}, "run_times": {"relaxation_and_ground_state": ["The learned potential PET-MAD, first guess at the structure, which DFT may not use (14 atoms): 11 s on 4 vCPUs (Intel Xeon).", "r²SCAN+rVV10 single point, 2 runs (14 atoms, 18 k-points): 15 s and 40 s (spin-polarised) on 4 vCPUs (Intel Xeon).", "r²SCAN+rVV10 relaxation (14 atoms, 18 k-points, 8 steps): 55 s on 4 vCPUs (Intel Xeon).", "r²SCAN+rVV10 relaxation (14 atoms, 100 k-points, 2 steps): 13 s on 16 vCPUs (Intel Xeon).", "r²SCAN+rVV10 single point with band energies (14 atoms, 18 k-points, bands at 24 k-points): 6 s on 16 vCPUs (Intel Xeon).", "r²SCAN+rVV10 single point with band energies (14 atoms, 18 k-points, bands at 14 k-points): 23 s on 4 vCPUs (Intel Xeon).", "r²SCAN+rVV10+SOC single point with band energies, 2 runs (14 atoms, 18 k-points): 9 s (bands at 10 k-points) and 9 s (with a search for the band edges over many further k-points) on 16 vCPUs.", "Together these used 19 vCPU-minutes."]}}